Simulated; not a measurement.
{"formula": "Ag2Pb3Bi7Cu3S16", "space_group": "P2_1/m", "property": "Bader charges", "method": {"name": "r²SCAN, with Bader's analysis of the density", "program": "our DFT code", "known_error": "In our tests on over 100 crystals, our DFT code's and VASP's mean charges of an element differed by 0.01 e in the median, and by about 0.3 e at most, in perchlorates, where our DFT code's match a calculation with all the electrons."}, "notes": ["Sites are numbered by element in the order of the structure's list, and are given only where an element's atoms differ by 0.05 e or more.", "A Bader charge is not an oxidation state: in a salt it's usually smaller, and in an alloy it also counts how the atoms share the space.", "Our own script averages the atoms' charges, and gives any maximum of the density on a bond between two like atoms of a non-metal or metalloid to those atoms.", "The values leave out spin–orbit coupling.", "The remaining notes are on the crystal's structure and ground state.", "The ground state's band edges weren't searched for again with spin–orbit coupling, so its gap with that may be too wide. The ground state's two gaps alone don't show whether spin–orbit coupling has inverted the bands.", "r²SCAN puts Cu's and Ag's filled d levels too high, so such a compound's gap is typically 0.6 to 1.1 eV too narrow, and can close.", "With spin–orbit coupling a gap in r²SCAN is usually too narrow, unless the bands are inverted, so it needn't be nearer the real one than the gap without."], "values": {"mean_charges_e": {"Ag": 0.43, "Pb": 1.08, "Bi": 1.33, "Cu": 0.48, "S": -0.93}, "charges_of_unlike_sites_e": {"Bi1": 1.33, "Bi2": 1.36, "Bi3": 1.33, "Bi4": 1.33, "Bi5": 1.33, "Bi6": 1.3, "Bi7": 1.33, "S1": -0.93, "S2": -0.87, "S3": -0.88, "S4": -1.0, "S5": -0.88, "S6": -0.92, "S7": -0.99, "S8": -1.01, "S9": -0.96, "S10": -0.88, "S11": -1.03, "S12": -0.88, "S13": -0.93, "S14": -0.94, "S15": -0.86, "S16": -0.88}, "mean_basin_volumes_Å3": {"Ag": 21.1, "Pb": 23.9, "Bi": 22.6, "Cu": 14.5, "S": 26.1}}, "structure": {"cell": {"a": 12.723, "b": 4.032, "c": 29.199, "beta": 101.88}, "sites": [["Ag", "2e", 0.062, 0.25, 0.4492], ["Ag", "2e", 0.8898, 0.25, 0.9506], ["Pb", "2e", 0.3639, 0.25, 0.1735], ["Pb", "2e", 0.6871, 0.25, 0.1592], ["Pb", "2e", 0.8229, 0.25, 0.6604], ["Bi", "2e", 0.0171, 0.25, 0.146], ["Bi", "2e", 0.1368, 0.25, 0.6434], ["Bi", "2e", 0.2186, 0.25, 0.9542], ["Bi", "2e", 0.4013, 0.25, 0.4431], ["Bi", "2e", 0.5156, 0.25, 0.6931], ["Bi", "2e", 0.5533, 0.25, 0.9442], ["Bi", "2e", 0.7384, 0.25, 0.4557], ["Cu", "2e", 0.0334, 0.25, 0.7571], ["Cu", "2e", 0.2268, 0.25, 0.2517], ["Cu", "2e", 0.7203, 0.25, 0.2618], ["S", "2e", 0.0245, 0.25, 0.3637], ["S", "2e", 0.0463, 0.25, 0.2382], ["S", "2e", 0.1115, 0.25, 0.5354], ["S", "2e", 0.1602, 0.25, 0.8588], ["S", "2e", 0.1952, 0.25, 0.7362], ["S", "2e", 0.3039, 0.25, 0.0568], ["S", "2e", 0.3564, 0.25, 0.3475], ["S", "2e", 0.4295, 0.25, 0.5468], ["S", "2e", 0.4932, 0.25, 0.8529], ["S", "2e", 0.5395, 0.25, 0.2531], ["S", "2e", 0.6202, 0.25, 0.0569], ["S", "2e", 0.6956, 0.25, 0.754], ["S", "2e", 0.7124, 0.25, 0.3627], ["S", "2e", 0.7494, 0.25, 0.5614], ["S", "2e", 0.8483, 0.25, 0.8652], ["S", "2e", 0.9218, 0.25, 0.0367]], "relaxed_in": "r²SCAN", "starting_structure": "a measured one from the Crystallography Open Database"}, "ground_state": {"method": "r²SCAN", "program": "our DFT code", "energy_above_hull_meV_per_atom": 0, "magnetic_order": "none"}, "run_times": {"this_property": ["Our DFT code, r²SCAN single point with Bader charges (62 atoms, 30 k-points): 2.0 min on 16 vCPUs (Intel Xeon)."]}}